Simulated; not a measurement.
{"material": "amorphous SiO₂/largely crystalline HfO₂ with an oxide layer of 75% La and 25% Nb", "family": "dipole layers between amorphous silica and largely crystalline hafnia", "design": {"dopant": "Nb", "codopant": "La", "share": 75}, "added_cations_1e14_per_cm2": {"La": 5.44, "Nb": 1.81}, "method": "Learned potentials made this structure. NEP89 quenched the two films, and PET-MAD relaxed them, and then, with every mass set to 25 u, melted the middle of the stack at 5000 K, held it at 3200 K for 4.5 ps, cooled it to 1400 K in 9 ps and then to 100 K, and relaxed it. r²SCAN at 500 eV (PAW, Γ point, dipole correction) then relaxed it for up to 12 steps, towards 0.12 eV/Å. Atoms tagged 0 stayed where the potentials put them, and those tagged 2 moved as one body. The undoped stacks' and crystalline oxides' values were calculated beforehand in the DFT code, with the same PAW files. A threshold shift is the vacuum step of a blank, which is the same stack with a layer of HfO₂, less this stack's.", "check_against_measurements": "This method missed its check: for six elements, differences between mean shifts were 0.32 V off, where 0.25 was allowed and predicting no change gives 0.44. That supports a large change's direction, and not its size. The other quantities are unchecked. No measured shift was compared for Nb.", "limits": "There is no silicon channel, gate metal or fixed charge, and the layer was put at the interface by hand. The potentials have no explicit long-range electrostatics. PET-MAD's energies favour large dipoles more than r²SCAN's do, so it probably exaggerates differences between layers. The slab's free faces can set its gap. The melt's height is fixed by an assumed volume for each oxide, which the added thickness mostly repeats.", "note": "This is one small glass. Its step scatters from glass to glass by 0.6 to 1.2 V, depending on the layer, so only the mean of many is a prediction. A state's shares are as the DFT code divides it among the atoms, and another division would give other shares.", "zero_of_the_shifts": "The blank only adds HfO₂ to HfO₂, which should shift nothing, yet its vacuum step lies 0.26 ± 0.05 V from that of the stack with no layer, for an unknown cause. So the zero of these shifts is unsure by about that much, and those from the blank were mostly more negative than the measured ones.", "threshold_shift_of_all_cells_V": {"mean": -0.548, "standard_error": 0.065, "cells": 128, "mean_from_the_stack_with_no_layer": -0.283}, "r2SCAN": {"vacuum_step_hafnia_less_silica_eV": -1.604, "slab_gap_eV": 3.37, "highest_filled_state_shares": {"Si": 0.04, "O": 0.94, "Hf": 0.0, "La": 0.02, "Nb": 0.0}, "lowest_empty_state_shares": {"Si": 0.02, "O": 0.34, "Hf": 0.05, "La": 0.03, "Nb": 0.57}, "threshold_shift_V": -0.179, "largest_force_left_eV_per_angstrom": 0.568, "dopants": {"La": {"effective_coordination_number": 4.39, "oxygen_bond_angstrom": 2.38, "share_of_its_oxygens_on_Si": 0.33, "share_of_its_oxygens_on_Hf": 0.5}, "Nb": {"effective_coordination_number": 4.05, "oxygen_bond_angstrom": 1.88, "share_of_its_oxygens_on_Si": 0.22, "share_of_its_oxygens_on_Hf": 0.33}}, "Si_O_Si_bridges": 43, "oxygens_on_one_Si": 10, "O_O_bonds": 0}, "structure_from_the_learned_potentials": {"cell_angstrom": [10.5, 10.5, 30.0], "elements": "Si Si Si O O Si O Si O O O O O Si O Si O Si O O O Si O O Si O O O O O Si Si Si O Si Si O Si O O O O Si O Si O O O O O Si Si O O O Si Si O O O Si O O Si O O O O O O O O O O Hf O Hf Hf Hf O O Hf O O O O O O Hf Hf O Hf Hf O O Hf Hf O O Hf Hf Hf O O O Hf O Hf O Hf Hf O O O O O Hf O O Hf O O O O O O O O O O Hf O O O O O Hf O O Hf O O O Hf O O O O O O O La O La Nb La La O La O O O O Nb La O", "tags": "0111111110000101010111011111001000110011111001111100000000010000100101112111222211211221122121221212212121112212111211221111212112112221212222211111111111111111111111", "positions_angstrom": [[6.223, 4.49, 6.68], [6.268, 4.488, 9.8], [8.384, 2.417, 10.827], [2.677, 5.929, 11.391], [0.803, 7.316, 13.235], [1.692, 4.688, 11.08], [9.602, 3.012, 9.96], [0.239, 5.838, 13.502], [0.987, 5.086, 14.699], [4.187, 0.811, 6.029], [7.568, 8.087, 6.131], [6.368, 3.982, 8.208], [7.666, 4.291, 5.932], [7.686, 6.508, 14.0], [9.73, 7.758, 7.612], [2.899, 1.616, 11.299], [4.166, 2.169, 8.223], [8.408, 9.402, 14.257], [9.373, 4.705, 7.866], [1.818, 0.672, 10.518], [3.236, 1.348, 12.83], [8.019, 1.847, 13.688], [4.89, 8.663, 6.484], [5.044, 9.292, 14.949], [0.761, 8.95, 13.2], [6.882, 6.02, 10.194], [0.398, 9.323, 11.631], [6.518, 9.027, 10.655], [3.679, 10.112, 8.323], [10.27, 10.38, 7.34], [7.226, 10.189, 9.601], [9.988, 9.17, 8.353], [6.169, 7.696, 6.94], [6.127, 0.39, 8.505], [6.128, 7.454, 10.037], [3.542, 7.317, 11.318], [9.416, 6.224, 5.582], [9.2, 7.764, 6.077], [7.218, 3.516, 10.724], [2.372, 3.192, 11.226], [7.728, 8.088, 13.529], [2.085, 9.552, 13.849], [1.484, 9.57, 10.453], [8.571, 9.499, 9.03], [10.389, 3.931, 8.879], [7.656, 0.199, 13.636], [7.742, 0.962, 10.454], [8.948, 2.216, 12.334], [0.971, 4.856, 9.64], [9.985, 9.545, 13.999], [9.216, 4.729, 6.236], [3.746, 9.859, 6.703], [6.428, 7.874, 8.563], [5.076, 3.48, 6.074], [2.205, 9.547, 6.162], [0.645, 10.102, 6.006], [0.906, 2.618, 6.337], [0.977, 9.071, 8.974], [0.717, 1.18, 5.534], [4.854, 4.331, 10.489], [3.995, 2.358, 6.603], [5.842, 6.102, 6.641], [2.51, 2.918, 6.211], [4.596, 0.791, 8.986], [4.341, 1.097, 10.563], [0.59, 2.769, 7.957], [10.373, 3.712, 5.66], [2.745, 8.68, 10.895], [10.183, 8.895, 5.311], [7.502, 6.601, 15.708], [4.371, 7.696, 12.614], [4.562, 7.159, 10.082], [9.72, 4.584, 22.867], [6.255, 0.715, 19.042], [5.56, 8.119, 16.414], [6.552, 2.448, 13.505], [0.971, 0.448, 23.16], [6.22, 8.357, 24.257], [2.716, 3.11, 24.259], [6.22, 9.831, 22.867], [9.042, 6.469, 18.476], [9.693, 1.855, 20.288], [6.219, 1.858, 22.674], [9.72, 2.529, 18.338], [7.266, 8.499, 17.942], [4.468, 1.814, 24.632], [0.969, 1.819, 24.632], [4.475, 0.811, 21.024], [6.226, 2.181, 20.479], [9.719, 3.112, 24.259], [2.721, 9.834, 22.873], [9.655, 6.757, 20.485], [6.216, 3.109, 24.258], [6.077, 5.97, 18.872], [0.97, 7.067, 24.632], [9.722, 8.361, 24.261], [4.473, 10.112, 19.304], [2.72, 1.861, 22.673], [4.458, 6.144, 20.966], [4.469, 0.447, 23.158], [4.467, 5.695, 23.152], [7.722, 9.81, 19.482], [6.222, 7.107, 22.67], [0.622, 8.064, 19.945], [7.965, 1.814, 24.63], [1.11, 3.123, 17.869], [2.88, 6.16, 18.882], [2.696, 2.023, 20.64], [7.97, 7.064, 24.626], [0.969, 5.7, 23.156], [6.408, 7.028, 20.541], [0.965, 4.261, 24.685], [3.651, 3.745, 14.678], [0.994, 0.66, 21.0], [9.084, 2.26, 14.818], [4.468, 4.255, 24.68], [1.165, 9.836, 19.215], [10.306, 7.558, 16.161], [9.725, 1.863, 22.675], [2.72, 8.359, 24.259], [1.558, 9.204, 17.425], [1.112, 3.042, 19.975], [4.213, 3.375, 20.646], [0.918, 5.84, 21.062], [7.968, 4.256, 24.681], [8.236, 8.23, 20.576], [9.722, 9.833, 22.872], [7.96, 5.753, 21.047], [8.129, 9.206, 15.823], [6.218, 4.581, 22.867], [2.474, 7.097, 20.545], [2.95, 8.988, 20.075], [4.471, 7.062, 24.625], [2.718, 7.11, 22.672], [9.73, 7.113, 22.673], [5.802, 8.878, 20.147], [7.968, 5.696, 23.154], [8.051, 3.071, 20.262], [2.716, 4.583, 22.87], [7.969, 0.445, 23.159], [4.472, 9.504, 24.684], [7.968, 9.505, 24.684], [0.972, 9.509, 24.689], [4.452, 4.814, 19.212], [0.547, 4.826, 17.367], [6.496, 5.714, 13.389], [5.876, 3.339, 18.832], [9.656, 0.005, 19.168], [6.206, 3.943, 16.266], [1.466, 2.018, 16.193], [3.302, 3.825, 17.725], [1.965, 6.492, 16.641], [2.721, 0.884, 18.912], [4.956, 9.894, 12.874], [4.508, 3.26, 16.24], [2.832, 10.417, 15.954], [5.126, 4.059, 12.8], [4.257, 6.747, 16.282], [7.858, 4.11, 18.004], [0.531, 4.783, 12.239], [4.553, 1.456, 16.241], [4.445, 9.283, 17.522], [9.135, 5.851, 13.708], [8.694, 7.548, 16.896], [0.764, 2.777, 14.215], [7.938, 0.683, 21.029]]}, "structure_after_r2SCAN": {"cell_angstrom": [10.5, 10.5, 30.0], "elements": "Si Si Si O O Si O Si O O O O O Si O Si O Si O O O Si O O Si O O O O O Si Si Si O Si Si O Si O O O O Si O Si O O O O O Si Si O O O Si Si O O O Si O O Si O O O O O O O O O O Hf O Hf Hf Hf O O Hf O O O O O O Hf Hf O Hf Hf O O Hf Hf O O Hf Hf Hf O O O Hf O Hf O Hf Hf O O O O O Hf O O Hf O O O O O O O O O O Hf O O O O O Hf O O Hf O O O Hf O O O O O O O La O La Nb La La O La O O O O Nb La O", "tags": "0111111110000101010111011111001000110011111001111100000000010000100101112111222211211221122121221212212121112212111211221111212112112221212222211111111111111111111111", "positions_angstrom": [[6.223, 4.49, 6.68], [6.271, 4.488, 9.817], [8.386, 2.413, 10.861], [2.65, 5.905, 11.431], [0.387, 7.3, 12.937], [1.669, 4.667, 11.051], [9.65, 3.02, 10.036], [0.06, 5.785, 13.328], [0.985, 5.16, 14.483], [4.187, 0.811, 6.029], [7.568, 8.087, 6.131], [6.368, 3.982, 8.208], [7.666, 4.291, 5.932], [7.556, 6.319, 13.982], [9.73, 7.758, 7.612], [2.88, 1.598, 11.263], [4.166, 2.169, 8.223], [8.37, 9.246, 14.366], [9.373, 4.705, 7.866], [1.821, 0.696, 10.418], [3.166, 1.235, 12.779], [7.698, 1.695, 13.699], [4.89, 8.663, 6.484], [4.855, 8.842, 15.099], [0.601, 8.908, 13.089], [6.849, 6.031, 10.192], [0.315, 9.49, 11.587], [6.519, 9.026, 10.655], [3.679, 10.112, 8.323], [10.27, 10.38, 7.34], [7.224, 10.185, 9.609], [9.988, 9.17, 8.353], [6.169, 7.696, 6.94], [6.127, 0.39, 8.505], [6.102, 7.474, 10.042], [3.5, 7.317, 11.32], [9.416, 6.224, 5.582], [9.2, 7.764, 6.077], [7.249, 3.525, 10.707], [2.406, 3.199, 11.225], [7.768, 7.913, 13.615], [1.992, 9.276, 13.796], [1.458, 9.606, 10.435], [8.571, 9.499, 9.03], [10.389, 3.931, 8.879], [7.52, 0.018, 13.801], [7.784, 0.965, 10.427], [8.752, 2.153, 12.45], [1.022, 4.849, 9.575], [9.921, 9.534, 14.021], [9.216, 4.729, 6.236], [3.746, 9.859, 6.703], [6.428, 7.874, 8.563], [5.076, 3.48, 6.074], [2.205, 9.547, 6.162], [0.645, 10.102, 6.006], [0.906, 2.618, 6.337], [0.977, 9.071, 8.974], [0.717, 1.18, 5.534], [4.865, 4.307, 10.533], [3.995, 2.358, 6.603], [5.842, 6.102, 6.641], [2.51, 2.918, 6.211], [4.596, 0.791, 8.986], [4.336, 1.107, 10.552], [0.59, 2.769, 7.957], [10.373, 3.712, 5.66], [2.647, 8.653, 10.93], [10.183, 8.895, 5.311], [7.237, 6.387, 15.675], [4.331, 7.704, 12.607], [4.526, 7.186, 10.082], [9.062, 4.076, 22.894], [5.592, 0.214, 19.038], [5.106, 7.615, 16.529], [6.19, 2.104, 13.353], [0.313, -0.059, 23.187], [5.562, 7.849, 24.284], [2.058, 2.603, 24.286], [5.562, 9.323, 22.894], [8.652, 6.067, 18.449], [9.064, 1.357, 20.303], [5.561, 1.351, 22.701], [9.189, 2.086, 18.377], [6.761, 8.104, 17.831], [3.81, 1.306, 24.659], [0.312, 1.311, 24.659], [3.829, 0.276, 21.048], [5.608, 1.666, 20.476], [9.062, 2.605, 24.286], [2.063, 9.326, 22.9], [9.019, 6.282, 20.497], [5.559, 2.601, 24.286], [5.457, 5.499, 18.906], [0.312, 6.559, 24.66], [9.065, 7.854, 24.288], [3.829, 9.579, 19.32], [2.062, 1.353, 22.701], [3.82, 5.624, 20.999], [3.811, -0.061, 23.186], [3.809, 5.188, 23.179], [7.079, 9.311, 19.455], [5.565, 6.599, 22.697], [-0.005, 7.616, 20.118], [7.308, 1.306, 24.657], [0.618, 2.509, 17.852], [2.217, 5.582, 18.938], [2.08, 1.512, 20.676], [7.313, 6.556, 24.653], [0.311, 5.192, 23.183], [5.77, 6.528, 20.587], [0.308, 3.753, 24.712], [3.281, 3.474, 14.738], [0.365, 0.19, 21.03], [8.528, 2.265, 14.95], [3.81, 3.747, 24.707], [0.526, 9.332, 19.277], [9.974, 6.906, 16.026], [9.068, 1.355, 22.702], [2.062, 7.852, 24.286], [0.843, 8.685, 17.494], [0.572, 2.582, 19.984], [3.63, 2.847, 20.66], [0.262, 5.327, 21.087], [7.31, 3.749, 24.708], [7.582, 7.728, 20.556], [9.064, 9.326, 22.899], [7.329, 5.258, 21.062], [8.263, 9.006, 15.956], [5.561, 4.073, 22.894], [1.822, 6.574, 20.582], [2.326, 8.455, 20.096], [3.813, 6.554, 24.653], [2.06, 6.603, 22.699], [9.072, 6.605, 22.7], [5.191, 8.362, 20.112], [7.31, 5.188, 23.182], [7.432, 2.561, 20.264], [2.058, 4.075, 22.897], [7.311, -0.062, 23.186], [3.814, 8.996, 24.711], [7.31, 8.998, 24.712], [0.314, 9.001, 24.716], [3.855, 4.305, 19.251], [0.122, 3.984, 16.77], [6.344, 5.571, 13.337], [5.29, 2.858, 18.815], [9.025, -0.474, 19.206], [5.79, 3.428, 16.232], [0.932, 1.434, 16.221], [2.78, 3.315, 17.712], [1.624, 5.917, 16.584], [2.087, 0.387, 18.909], [4.773, 9.9, 13.144], [4.057, 2.8, 16.236], [2.234, 9.931, 16.026], [4.896, 3.93, 12.813], [3.877, 6.144, 16.307], [7.304, 3.647, 17.974], [0.401, 4.747, 12.087], [3.999, 0.995, 16.03], [3.787, 8.71, 17.549], [8.975, 5.547, 13.705], [8.469, 7.264, 16.864], [0.189, 2.885, 14.534], [7.276, 0.185, 21.039]]}, "run_times": ["melt and quench of 2 cells with the learned potential PET-MAD, 64 runs (166 atoms): 2,450 to 6,468 s each on 4 vCPUs (AMD EPYC, Intel Xeon).", "r²SCAN relaxation, 128 runs (166 atoms): 124 to 1,191 s each on 16 vCPUs (AMD EPYC, Intel Xeon).", "HSE06 single point, 4 runs (166 atoms): 526 to 824 s each on 16 vCPUs (AMD EPYC, Intel Xeon)."]}